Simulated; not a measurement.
{"formula": "Y5PdCu4", "space_group": "P4/mmm", "property": "Bader charges", "method": {"name": "r²SCAN, with Bader's analysis of the density", "program": "our DFT code", "known_error": "In our tests on over 100 crystals, our DFT code's and VASP's mean charges of an element differed by 0.01 e in the median, and by about 0.3 e at most, in perchlorates, where our DFT code's match a calculation with all the electrons."}, "notes": ["Sites are numbered by element in the order of the structure's list, and are given only where an element's atoms differ by 0.05 e or more.", "A Bader charge is not an oxidation state: in a salt it's usually smaller, and in an alloy it also counts how the atoms share the space.", "Our own script averages the atoms' charges, and gives any maximum of the density on a bond between two like atoms of a non-metal or metalloid to those atoms.", "Electrons between the atoms, as in an electride, count as an atom's unless the density has a maximum there."], "values": {"mean_charges_e": {"Y": 1.54, "Pd": -1.7, "Cu": -1.5}, "charges_of_unlike_sites_e": {"Y1": 1.51, "Y2": 1.51, "Y3": 1.58}, "mean_basin_volumes_Å3": {"Y": 16.5, "Pd": 27.4, "Cu": 24.8}}, "structure": {"cell": {"a": 3.472, "c": 17.353}, "sites": [["Y", "1a", 0, 0, 0], ["Y", "2g", 0, 0, 0.1996], ["Y", "2g", 0, 0, 0.3988], ["Pd", "1d", 0.5, 0.5, 0.5], ["Cu", "2h", 0.5, 0.5, 0.0993], ["Cu", "2h", 0.5, 0.5, 0.2992]], "relaxed_in": "r²SCAN", "starting_structure": "a calculated one from the Alexandria database"}, "ground_state": {"method": "r²SCAN", "program": "our DFT code", "energy_above_hull_meV_per_atom": 30, "magnetic_order": "none"}, "run_times": {"this_property": ["Our DFT code, r²SCAN single point with Bader charges (10 atoms, 392 k-points): 33 s on 4 vCPUs (AMD EPYC)."]}}